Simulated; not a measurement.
{"formula": "GaNbO4", "space_group": "C2/m", "property": "spin–orbit splittings at the band edges", "method": {"name": "r²SCAN with spin–orbit coupling", "program": "dft", "known_error": "In our tests on 11 semiconductors with no atom heavier than tellurium, r²SCAN's split-off energies were typically 5% under the measured ones (in Carrier and Wei, arXiv:cond-mat/0403409), while its gaps are usually too narrow, and its spin splittings have had only one test against measurement (Sakano et al., arXiv:1205.3005)."}, "notes": ["The bands, and so the gap, were made self-consistent with spin–orbit coupling, with no atom moved.", "The crystal has an inversion, which with time reversal keeps every level twofold, so no band's spins are split.", "Coordinates of k are in the reciprocal axes of the conventional cell.", "The remaining notes are on the crystal's structure and ground state.", "In a wide-gap oxide of Ti, V, Nb, Ta, Mo or W, the gap in r²SCAN is typically 0 to 15% below the measured edge of absorption, by our tests."], "structure": {"cell": {"a": 12.491, "b": 3.795, "c": 6.622, "beta": 107.9}, "sites": [["Ga", "4i", 0.1976, 0, 0.316], ["Nb", "4i", 0.1035, 0, 0.7323], ["O", "4i", 0.0543, 0, 0.3649], ["O", "4i", 0.1379, 0, 0.0162], ["O", "4i", 0.259, 0, 0.6454], ["O", "4i", 0.3621, 0, 0.2979]], "relaxed_in": "r²SCAN", "starting_structure": "a measured one from the Crystallography Open Database"}, "values": {"r²SCAN_gap_without_the_coupling_eV": 4.05, "r²SCAN_gap_with_the_coupling_eV": 4.05, "valence_top_at": "near k = (0.01, 0.53, 0)", "conduction_bottom_at": "near k = (0.58, 0, 0.21)", "valence_spin_splitting_meV": 0, "valence_spin_splitting_coefficient_α_eV_Å": 0, "conduction_spin_splitting_meV": 0, "conduction_spin_splitting_coefficient_α_eV_Å": 0}, "ground_state": {"method": "r²SCAN", "program": "dft", "energy_above_hull_meV_per_atom": 0, "magnetic_order": "none"}, "notes_on_the_results": {"notes": ["Without the coupling, neither edge is a threefold level that lies clear of the other bands, so no split-off energy is given.", "The remaining notes are on the crystal's structure and ground state.", "The crystal's relaxation began in space group C2 with 12 atoms in the primitive cell, and ended within 0.03 Å of the higher symmetry of space group C2/m."]}, "run_times": {"this_property": ["r²SCAN+SOC single point with band energies (12 atoms, 72 k-points, with a search for the band edges): 2.2 min on 16 vCPUs (Intel Xeon)."]}}